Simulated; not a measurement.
{"formula": "Ni2VGa", "space_group": "Fm-3m", "property": "phonon spectrum", "method": {"name": "harmonic phonons by finite displacements in r²SCAN", "program": "The DFT code for the forces and phonopy 4.13 for the interpolation, with our own scripts for the force constants and sums", "known_error": "In our tests on crystals that r²SCAN makes metals without moments, the entropy at 298 K was typically 2% from the measured one and at worst 13% too low (13 crystals), the highest optical frequency at Γ, without any longitudinal shift, typically 4% and at worst 14% (14), and the zone's boundary wasn't tested."}, "notes": ["The force constants are from frozen waves at 6 distinct wavevectors, on a superlattice that is at least 11 Å across.", "The electrons are smeared by 0.15 eV, which weakens any anomaly that comes from the Fermi surface.", "The sums over the modes are given whether or not the crystal survives to each temperature, and leave out anharmonicity, thermal expansion and the electrons' part.", "The k-points can move a metal's low modes far: in our tests a denser mesh raised one by half in one metal, and made a large imaginary one real in another.", "An instability that the Fermi surface causes between the calculated wavevectors could be missed, as could a weak one to a uniform strain.", "The Debye temperature is that of a Debye spectrum with the same mean frequency, and can lie far from the usual one, which rests on the sound waves.", "Wavevectors q are in the reciprocal axes of the conventional cell."], "caution": "Some of these results are doubtful; see the notes after them.", "structure": {"cell": {"a": 5.741}, "sites": [["Ni", "8c", 0.25, 0.25, 0.25], ["V", "4a", 0, 0, 0], ["Ga", "4b", 0.5, 0.5, 0.5]], "relaxed_in": "r²SCAN", "starting_structure": "a measured one from the Crystallography Open Database"}, "values": {"has_imaginary_modes": false, "highest_frequency_cm-1": 273, "optical_frequencies_at_gamma_cm-1": [138, 138, 138, 211, 211, 211, 227, 227, 227], "frequencies_at_zone_boundary_cm-1": {"X": [44, 44, 117, 150, 150, 164, 186, 192, 192, 261, 273, 273], "L": [78, 78, 110, 110, 116, 129, 222, 233, 233, 235, 235, 257]}, "dispersion_cm-1": {"(ζ, 0, 0)": {"ζ = 0": [0, 0, 0, 138, 138, 138, 211, 211, 211, 227, 227, 227], "ζ = 1/4*": [54, 54, 69, 123, 123, 137, 213, 213, 215, 222, 236, 236], "ζ = 1/2": [85, 85, 106, 106, 123, 131, 203, 211, 211, 234, 254, 254], "ζ = 3/4*": [58, 58, 122, 135, 135, 156, 188, 201, 201, 254, 268, 268], "ζ = 1": [44, 44, 117, 150, 150, 164, 186, 192, 192, 261, 273, 273]}, "(ζ, ζ, 0)": {"ζ = 0": [0, 0, 0, 138, 138, 138, 211, 211, 211, 227, 227, 227], "ζ = 1/4*": [4, 72, 105, 117, 123, 137, 211, 212, 221, 226, 234, 241], "ζ = 1/2": [7, 80, 89, 131, 138, 157, 190, 213, 223, 244, 245, 258], "ζ = 3/4*": [31, 96, 113, 134, 134, 144, 170, 199, 221, 264, 266, 266], "ζ = 1": [44, 44, 117, 150, 150, 164, 186, 192, 192, 261, 273, 273]}, "(ζ, ζ, ζ)": {"ζ = 0": [0, 0, 0, 138, 138, 138, 211, 211, 211, 227, 227, 227], "ζ = 1/8*": [28, 28, 80, 125, 134, 134, 210, 215, 215, 229, 229, 232], "ζ = 1/4*": [52, 52, 98, 123, 123, 147, 204, 222, 222, 232, 232, 241], "ζ = 3/8*": [71, 71, 97, 114, 114, 155, 212, 229, 229, 235, 235, 251], "ζ = 1/2": [78, 78, 110, 110, 116, 129, 222, 233, 233, 235, 235, 257]}}, "density_of_states": {"bin_width_cm-1": 20, "percent_of_modes": [0, 2, 4, 7, 7, 7, 15, 7, 3, 6, 11, 9, 13, 8]}, "mean_frequency_cm-1": 168, "mean_frequency_by_element_cm-1": {"Ni": 134, "V": 220, "Ga": 183}, "debye_temperature_of_the_mean_frequency_K": 322, "widest_gap_cm-1": 0, "zero_point_energy_meV_per_atom": 31.2, "vibrational_free_energy_meV_per_atom": {"50 K": 31, "100 K": 27, "200 K": 7, "298 K": -23, "600 K": -158, "1000 K": -396}, "vibrational_entropy_J_per_K_mol_atoms": {"50 K": 3.7, "100 K": 11.5, "200 K": 24.8, "298 K": 33.9, "600 K": 50.7, "1000 K": 63.3}, "isochoric_heat_capacity_J_per_K_mol_atoms": {"50 K": 7.1, "100 K": 15.6, "200 K": 21.8, "298 K": 23.4, "600 K": 24.6, "1000 K": 24.8}, "isochoric_specific_heat_at_298_K_J_per_g_K": 0.394, "mean_on_site_force_constant_N_per_m": {"Ni": 74, "V": 153, "Ga": 157}, "rms_displacement_along_one_axis_at_298_K_Å": null, "rms_displacement_along_one_axis_at_0_K_Å": null}, "ground_state": {"method": "r²SCAN", "program": "dft", "energy_above_hull_meV_per_atom": 15, "magnetic_order": "none"}, "notes_on_the_results": {"notes": ["No mode is imaginary at the wavevectors that were calculated. Between them the interpolation dips to 5i cm⁻¹ in a few modes, which is probably its own error. Calculated directly at q = (2/5, 2/5, 0), where it gave 5i, the lowest mode is 27 cm⁻¹.", "The zone's boundary is listed only where a wave doubles the cell. The softest mode there has 73% of its kinetic energy on Ni and 24% on Ga, and moves the atoms mostly across the wavevector. Ni moves furthest.", "The spectrum has no gap wider than 6 cm⁻¹.", "The displacements are unsettled and may be far off, and the sums at 50 to 200 K are less sure than the rest, since they rest on the longest waves, which the interpolation makes too soft.", "The dispersion's lines are in the reciprocal axes of the conventional cell, and run from Γ up to the wave that doubles the primitive cell. A point with * is interpolated, which is least sure for the lowest branches, and can make a real mode imaginary. Here the interpolation may well make the lowest modes too soft."]}, "run_times": {"this_property": ["r²SCAN single point, 2 runs (4 atoms): 9 s (3,456 k-points) and 14 s (2,800 k-points) on 4 vCPUs (AMD EPYC).", "r²SCAN single point, 13 runs: from 25 s (4 atoms, 3,456 k-points) to 2.0 min (20 atoms, 560 k-points) on 16 vCPUs (AMD EPYC), summing to 16 min.", "phonopy, phonon spectrum and thermal properties from given force constants (4 atoms): 1 s on 4 vCPUs (AMD EPYC).", "phonopy, phonon density of states from given force constants (4 atoms): 3 s on 4 vCPUs (AMD EPYC).", "phonopy, phonon dispersion from given force constants (4 atoms): 2 s on 4 vCPUs (AMD EPYC).", "Together these used 4.3 vCPU-hours."]}}